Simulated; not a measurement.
{"formula": "MgPt3Ga3", "space_group": "R-3", "property": "relaxed structure and formation energy", "method": {"name": "r²SCAN", "program": "our DFT code", "known_error": "On alloys and other crystals with few anions or none in our tests, it missed measured formation enthalpies by 0.05 eV per atom and volumes by 1.5% on average. Its competing phases and elements may have used any of our builds. Put on one zero, their energies agreed within 0.13 meV per atom in nine of ten, but about one magnetic run in fifty ended in another state."}, "notes": ["A learned potential took the relaxation's first steps, and DFT finished it. No distortion of lower symmetry was looked for, except any that an order of spins or orbitals brings, so the crystal may be unstable against one.", "The values with spin–orbit coupling rest on a further run, with no atom moved. All the others leave it out. In our tests on six compounds, our DFT code and VASP differed by 0.01 eV per atom on average in the coupling's effect on the formation energy.", "The hull is built from a list of measured and predicted phases of these elements, in the same method. Most of those were relaxed by a learned potential and then loosely by DFT, which in a few left the potential's cell as it was.", "In our tests the cohesive energies of 22 transition metals missed by 0.4 eV per atom on average, and a compound carries its elements' errors in proportion.", "The states at the Fermi level are averaged over about 0.1 eV.", "The formation energy is relative to hcp Mg, fcc Pt and α-Ga.", "Our list of phases has no other structure of this formula, so none was compared."], "values": {"formation_energy_eV_per_atom": -0.715, "energy_above_hull_meV_per_atom": 25, "cohesive_energy_eV_per_atom": 4.61, "band_gap_eV": 0.0, "states_at_fermi_level_per_eV_per_atom": 0.26, "unenhanced_sommerfeld_coefficient_mJ_per_K2_per_mol_of_atoms": 0.6, "density_g_per_cm3": 11.93, "volume_Å3_per_atom": 16.28, "magnetic_order": "none", "formation_energy_with_spin_orbit_eV_per_atom": -0.689, "band_gap_with_spin_orbit_eV": 0.0, "states_at_fermi_level_with_spin_orbit_per_eV_per_atom": 0.25, "dimensions_of_bonding": 3, "is_polar": false, "nearest_neighbours_Å": {"Pt–Ga": 2.51, "Mg–Pt": 2.74}, "neighbours": {"Mg": "6 Pt (3 at 2.74 and 3 at 2.88 Å) and 6 Ga (3 at 2.90 and 3 at 2.93 Å)", "Pt": "4 Ga at 2.51 to 2.58 Å, 2 Mg at 2.74 and 2.88 Å and 4 Pt (2 at 2.87 and 2 at 2.98 Å)", "Ga": "4 Pt at 2.51 to 2.58 Å, 3 Ga (2 at 2.73 and 1 at 3.12 Å) and 2 Mg at 2.90 and 2.93 Å"}, "shortest_distances_of_other_pairs_Å": {"Mg–Mg": 3.91}, "lowest_mixture_of_other_formulas": [{"formula": "PtGa", "space_group": "P6_3/mmc", "share_of_atoms": 0.571, "formation_energy_eV_per_atom": -0.708, "structure_is_from": "Alexandria"}, {"formula": "MgPtGa", "space_group": "Pnma", "share_of_atoms": 0.429, "formation_energy_eV_per_atom": -0.782, "structure_is_by_analogy": true}], "energy_above_that_mixture_meV_per_atom": 25}, "structure": {"cell": {"a": 6.764, "c": 17.256}, "sites": [["Mg", "6c", 0, 0, 0.1617], ["Pt", "18f", 0.0084, 0.2588, 0.5665], ["Ga", "18f", 0.0191, 0.4078, 0.3811]], "relaxed_in": "r²SCAN", "before_relaxation": {"source": "a calculated one from the Alexandria database", "space_group": "R-3", "cell": {"a": 6.816, "c": 17.452}, "sites": [["Mg", "6c", 0, 0, 0.1613], ["Pt", "18f", 0.0087, 0.2581, 0.5662], ["Ga", "18f", 0.0211, 0.41, 0.3811]]}}, "notes_on_the_results": {"notes": ["The relaxed crystal is itself among the listed phases, one from Alexandria.", "No lower state came from starting with parallel spins.", "Its electrons could fill whole bands, but these overlap the next by at least 1.48 eV."]}, "run_times": {"relaxation_and_ground_state": ["The learned potential PET-MAD, first guess at the structure, which DFT may not use (14 atoms): 15 s on 4 vCPUs (AMD EPYC).", "Our DFT code, r²SCAN single point, 2 runs (14 atoms): 11 s (50 k-points, spin-polarised) and 13 s (162 k-points, light settings) on 4 vCPUs (AMD EPYC).", "Our DFT code, r²SCAN single point, 3 runs (14 atoms): from 9 s (162 k-points, spin-polarised, light settings) to 12 s (432 k-points) on 16 vCPUs (AMD EPYC), summing to 31 s.", "Our DFT code, r²SCAN relaxation, 2 runs (14 atoms): 11 s (6×6×6 k-mesh, 5 steps) and 15 s (432 k-points, 3 steps) on 16 vCPUs (AMD EPYC).", "Our DFT code, r²SCAN single point with band energies (14 atoms, 6×6×6 k-mesh, bands at 172 k-points): 58 s on 16 vCPUs (Intel Xeon).", "Our DFT code, r²SCAN single point with density of states (14 atoms, 98 k-points, 784-point k-mesh for the density of states): 16 s on 16 vCPUs (AMD EPYC).", "Our DFT code, r²SCAN+SOC single point with density of states (14 atoms, 98 k-points, 784-point k-mesh for the density of states): 41 s on 16 vCPUs (AMD EPYC).", "Together these used 48 vCPU-minutes."]}}